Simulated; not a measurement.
{"formula": "C5H12MgN2O9", "space_group": "P-1", "property": "electric field gradients and quadrupole couplings", "method": {"name": "r²SCAN+rVV10", "program": "dft", "known_error": "In our tests on 74 crystals, 83 quadrupole couplings of various elements lay typically 10% from the measured ones, and within 25% four times in five, though small ones can be far off."}, "notes": ["The gradients are for atoms at rest. Vzz is the tensor's principal value of largest size. A coupling is the size of eQVzz/h, for the isotope's tabulated quadrupole moment Q (Stone, IAEA, INDC(NDS)-0833, 2021). A site's number counts its element's sites in the structure's order.", "Our tests had no ²H, and no ¹⁴N in a molecule. Where water or a CH₃, NH₃ or NH₄ group turns, a measured coupling is an average, and can be far smaller.", "The remaining notes are on the crystal's structure and ground state.", "In a crystal of molecules, the gap in r²SCAN+rVV10 was typically 35 to 45% narrower than by G₀W₀ in our tests."], "caution": "Some of these results are doubtful; see the notes after them.", "values": {"sites": {"N1": {"Vzz_1e21_V_per_m2": -5.69, "asymmetry": 0.93, "Vzz_axis": "at 59° to its shortest bond (to C)", "isotope": "14N", "quadrupole_coupling_size_MHz": 2.81, "highest_NQR_line_MHz": 2.76}, "N2": {"Vzz_1e21_V_per_m2": -5.03, "asymmetry": 0.57, "Vzz_axis": "at 89° to the line to its nearest atom, an H", "isotope": "14N", "quadrupole_coupling_size_MHz": 2.49, "highest_NQR_line_MHz": 2.22}, "H1": {"Vzz_1e21_V_per_m2": 3.25, "asymmetry": 0.09, "isotope": "2H", "quadrupole_coupling_size_MHz": 0.224, "highest_NQR_line_MHz": 0.173}, "H2": {"Vzz_1e21_V_per_m2": 3.34, "asymmetry": 0.07, "isotope": "2H", "quadrupole_coupling_size_MHz": 0.231, "highest_NQR_line_MHz": 0.178}, "H3": {"Vzz_1e21_V_per_m2": 3.2, "asymmetry": 0.17, "isotope": "2H", "quadrupole_coupling_size_MHz": 0.221, "highest_NQR_line_MHz": 0.175}, "H4": {"Vzz_1e21_V_per_m2": 3.03, "asymmetry": 0.09, "isotope": "2H", "quadrupole_coupling_size_MHz": 0.209, "highest_NQR_line_MHz": 0.162}, "H5": {"Vzz_1e21_V_per_m2": 3.42, "asymmetry": 0.15, "isotope": "2H", "quadrupole_coupling_size_MHz": 0.236, "highest_NQR_line_MHz": 0.186}, "H6": {"Vzz_1e21_V_per_m2": 3.2, "asymmetry": 0.16, "isotope": "2H", "quadrupole_coupling_size_MHz": 0.221, "highest_NQR_line_MHz": 0.175}, "H7": {"Vzz_1e21_V_per_m2": 2.64, "asymmetry": 0.16, "isotope": "2H", "quadrupole_coupling_size_MHz": 0.182, "highest_NQR_line_MHz": 0.144}, "H8": {"Vzz_1e21_V_per_m2": 3.5, "asymmetry": 0.13, "isotope": "2H", "quadrupole_coupling_size_MHz": 0.242, "highest_NQR_line_MHz": 0.189}, "H9": {"Vzz_1e21_V_per_m2": 3.33, "asymmetry": 0.13, "isotope": "2H", "quadrupole_coupling_size_MHz": 0.23, "highest_NQR_line_MHz": 0.18}, "H10": {"Vzz_1e21_V_per_m2": 3.09, "asymmetry": 0.12, "isotope": "2H", "quadrupole_coupling_size_MHz": 0.213, "highest_NQR_line_MHz": 0.166}, "H11": {"Vzz_1e21_V_per_m2": 3.15, "asymmetry": 0.12, "isotope": "2H", "quadrupole_coupling_size_MHz": 0.218, "highest_NQR_line_MHz": 0.17}, "H12": {"Vzz_1e21_V_per_m2": 4.2, "asymmetry": 0.11, "isotope": "2H", "quadrupole_coupling_size_MHz": 0.29, "highest_NQR_line_MHz": 0.226}, "Mg": {"Vzz_1e21_V_per_m2": 0.81, "asymmetry": 0.4, "isotope": "25Mg", "quadrupole_coupling_size_MHz": 3.92, "highest_NQR_line_MHz": 1.14}, "C1": {"Vzz_1e21_V_per_m2": 2.97, "asymmetry": 0.67}, "C2": {"Vzz_1e21_V_per_m2": 3.74, "asymmetry": 0.28}, "C3": {"Vzz_1e21_V_per_m2": 1.11, "asymmetry": 0.62}, "C4": {"Vzz_1e21_V_per_m2": 2.34, "asymmetry": 0.7}, "C5": {"Vzz_1e21_V_per_m2": 3.12, "asymmetry": 0.88}, "O1": {"Vzz_1e21_V_per_m2": -11.5, "asymmetry": 0.95, "isotope": "17O", "quadrupole_coupling_size_MHz": 7.14, "highest_NQR_line_MHz": 1.9}, "O2": {"Vzz_1e21_V_per_m2": -12.0, "asymmetry": 0.63, "isotope": "17O", "quadrupole_coupling_size_MHz": 7.44, "highest_NQR_line_MHz": 2.09}, "O3": {"Vzz_1e21_V_per_m2": -13.8, "asymmetry": 0.78, "isotope": "17O", "quadrupole_coupling_size_MHz": 8.55, "highest_NQR_line_MHz": 2.34}, "O4": {"Vzz_1e21_V_per_m2": -11.7, "asymmetry": 0.74, "isotope": "17O", "quadrupole_coupling_size_MHz": 7.21, "highest_NQR_line_MHz": 1.99}, "O5": {"Vzz_1e21_V_per_m2": -14.0, "asymmetry": 0.7, "isotope": "17O", "quadrupole_coupling_size_MHz": 8.68, "highest_NQR_line_MHz": 2.41}, "O6": {"Vzz_1e21_V_per_m2": 11.7, "asymmetry": 0.96, "isotope": "17O", "quadrupole_coupling_size_MHz": 7.27, "highest_NQR_line_MHz": 1.94}, "O7": {"Vzz_1e21_V_per_m2": -12.7, "asymmetry": 0.77, "isotope": "17O", "quadrupole_coupling_size_MHz": 7.83, "highest_NQR_line_MHz": 2.15}, "O8": {"Vzz_1e21_V_per_m2": -14.5, "asymmetry": 0.81, "isotope": "17O", "quadrupole_coupling_size_MHz": 8.97, "highest_NQR_line_MHz": 2.45}, "O9": {"Vzz_1e21_V_per_m2": -12.0, "asymmetry": 0.82, "isotope": "17O", "quadrupole_coupling_size_MHz": 7.45, "highest_NQR_line_MHz": 2.03}}}, "structure": {"cell": {"a": 6.93, "b": 8.279, "c": 10.063, "alpha": 80.31, "beta": 71.08, "gamma": 66.12}, "sites": [["N", "2i", 0.2433, 0.317, 0.1408], ["N", "2i", 0.2574, 0.4123, 0.9062], ["H", "2i", 0.1413, 0.6927, 0.5153], ["H", "2i", 0.1657, 0.6929, 0.6676], ["H", "2i", 0.1888, 0.9271, 0.5486], ["H", "2i", 0.2262, 0.7369, 0.0796], ["H", "2i", 0.2349, 0.839, 0.2522], ["H", "2i", 0.2487, 0.996, 0.13], ["H", "2i", 0.2738, 0.3835, 0.8063], ["H", "2i", 0.3085, 0.024, 0.5932], ["H", "2i", 0.3263, 0.3645, 0.5388], ["H", "2i", 0.3345, 0.8622, 0.7899], ["H", "2i", 0.3369, 0.0391, 0.8285], ["H", "2i", 0.5081, 0.3619, 0.6017], ["Mg", "2i", 0.2614, 0.1395, 0.3256], ["C", "2i", 0.2361, 0.477, 0.161], ["C", "2i", 0.2405, 0.497, 0.307], ["C", "2i", 0.2346, 0.6099, 0.0597], ["C", "2i", 0.2517, 0.2835, 0.0119], ["C", "2i", 0.2517, 0.5762, 0.9217], ["O", "2i", 0.0864, 0.7626, 0.5991], ["O", "2i", 0.2322, 0.6408, 0.3374], ["O", "2i", 0.2556, 0.9513, 0.2261], ["O", "2i", 0.2558, 0.3627, 0.3901], ["O", "2i", 0.2609, 0.0131, 0.5148], ["O", "2i", 0.2538, 0.1401, 0.9852], ["O", "2i", 0.2638, 0.681, 0.8166], ["O", "2i", 0.3543, 0.3805, 0.6243], ["O", "2i", 0.3924, 0.957, 0.7521]], "relaxed_in": "r²SCAN+rVV10", "starting_structure": "a measured one from the Crystallography Open Database"}, "ground_state": {"method": "r²SCAN+rVV10", "program": "dft", "energy_above_hull_meV_per_atom": 76, "magnetic_order": "none"}, "notes_on_the_results": {"notes": ["By Löwdin's projections, N1's p orbital along the axis of Vzz holds 1.59 electrons, and the two across it 1.25 each on average; N2's p orbital along the axis of Vzz holds 1.53 electrons, and the two across it 1.26 each on average. These counts move charge from anions to cations, so they compare only between sites with like neighbours, and to about 0.03 electron. In our tests such counts followed large changes of a gradient, but not always those of about 10%.", "Where the asymmetry is near 1, Vzz's sign and axis say little."]}, "run_times": {"this_property": ["r²SCAN+rVV10 single point with electric field gradients (58 atoms, 90 k-points): 38 s on 16 vCPUs (Intel Xeon).", "r²SCAN+rVV10 single point (58 atoms, 90 k-points): 77 s on 16 vCPUs (Intel Xeon).", "Together these used 31 vCPU-minutes."]}}